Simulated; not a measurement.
{"series": "Fe adatoms at a B step (with a triangular microfacet) of metals' close-packed faces", "what_changes": "the substrate's metal", "about": "These values are gathered from the members' own records, and the series may have further members that aren't given here. A pair of members is compared in the methods that have both. The methods disagree on it if two put it in opposite orders, each by more than any stated margin, and it's otherwise too close to tell if one is within that margin. Signs are counted likewise. A percentage is null where the mean size is within the margin. Agreement between methods doesn't show that they're right.", "quantities": [{"quantity": "barrier for hopping along the step's foot, in eV", "methods_and_checks": ["Plane-wave PAW in the DFT code. Sites and paths were searched on a learned potential that was corrected to each member's first method, and were converged in every semilocal one, while any hybrid's values are single points. The steps lie only four to six rows apart, and wider terraces weren't tried. That, the slab's thinness and its k-mesh can each move a small value by a large part of itself. A barrier for hopping is the highest saddle on the lowest route that was found from the adatom's lowest site to a copy of it, less that site's energy. Against 5 measured barriers along steps, r²SCAN+rVV10's median error is 35% (0.27 eV), and against 10 measured Ehrlich–Schwoebel barriers it is 0.15 eV (120% of their mean size), with 0.68 eV the worst. PBEsol's are 39% and 136%, and RPBE's 30% and 98%. Always guessing the median measured value would err by 18% and 0.05 eV (44%), so both miss our marks. It was noticed afterwards that one measured descent probably counts from a trap at the step's brink. Counted so, r²SCAN+rVV10's median error falls to 0.10 eV (85%), which still misses. Real steps have kinks, at which descent can be easier."], "members": [{"member": "Mg(0001)", "note": "Its own record lists a doubt, and the adatom is only metastable on the surface.", "r²SCAN+rVV10": 0.357, "PBEsol": 0.323, "RPBE": 0.327}, {"member": "Ti(0001)", "note": "Its own record lists a doubt, and the adatom is only metastable on the surface.", "PBEsol": 0.237, "r²SCAN+rVV10": 0.134, "RPBE": 0.164}, {"member": "Co(0001)", "RPBE": 0.257}, {"member": "fcc Co(111)", "RPBE": 0.22, "r²SCAN+rVV10": 0.369}, {"member": "Ni(111)", "RPBE": 0.335, "r²SCAN+rVV10": 0.386}, {"member": "Cu(111)", "r²SCAN+rVV10": 0.433, "PBEsol": 0.406, "RPBE": 0.379}, {"member": "Zr(0001)", "note": "Its own record lists a doubt, and the adatom is only metastable on the surface.", "PBEsol": 0.032, "r²SCAN+rVV10": 0.156, "RPBE": 0.062}, {"member": "Ru(0001)", "note": "Its own record lists a doubt.", "PBEsol": 0.528, "r²SCAN+rVV10": 0.571, "RPBE": 0.492}, {"member": "Rh(111)", "note": "Its own record lists a doubt.", "PBEsol": 0.463, "r²SCAN+rVV10": 0.452, "RPBE": 0.407}, {"member": "Pd(111)", "note": "Its own record lists a doubt, and the adatom is only metastable on the surface.", "PBEsol": 0.363, "r²SCAN+rVV10": 0.426, "RPBE": 0.318}, {"member": "Ag(111)", "r²SCAN+rVV10": 0.401, "PBEsol": 0.406, "RPBE": 0.324}, {"member": "Hf(0001)", "note": "Its own record lists a doubt, and the adatom is only metastable on the surface.", "PBEsol": 0.096, "r²SCAN+rVV10": 0.22, "RPBE": 0.101}, {"member": "Re(0001)", "note": "Its own record lists a doubt.", "r²SCAN+rVV10": 0.436, "PBEsol": 0.33, "RPBE": 0.343}, {"member": "Os(0001)", "note": "Its own record lists a doubt.", "r²SCAN+rVV10": 0.659, "PBEsol": 0.594, "RPBE": 0.559}, {"member": "Ir(111)", "note": "Its own record lists a doubt.", "r²SCAN+rVV10": 0.63, "PBEsol": 0.583, "RPBE": 0.521}, {"member": "Pt(111)", "note": "Its own record lists a doubt.", "PBEsol": 0.379, "r²SCAN+rVV10": 0.435, "RPBE": 0.312}, {"member": "Au(111)", "r²SCAN+rVV10": 0.415, "PBEsol": 0.418, "RPBE": 0.329}]}, {"quantity": "Ehrlich–Schwoebel barrier, by a hop, in eV", "methods_and_checks": ["Plane-wave PAW in the DFT code. Sites and paths were searched on a learned potential that was corrected to each member's first method, and were converged in every semilocal one, while any hybrid's values are single points. The steps lie only four to six rows apart, and wider terraces weren't tried. That, the slab's thinness and its k-mesh can each move a small value by a large part of itself. An Ehrlich–Schwoebel barrier is the descent's saddle less that of the terrace's hop. Against 5 measured barriers along steps, r²SCAN+rVV10's median error is 35% (0.27 eV), and against 10 measured Ehrlich–Schwoebel barriers it is 0.15 eV (120% of their mean size), with 0.68 eV the worst. PBEsol's are 39% and 136%, and RPBE's 30% and 98%. Always guessing the median measured value would err by 18% and 0.05 eV (44%), so both miss our marks. It was noticed afterwards that one measured descent probably counts from a trap at the step's brink. Counted so, r²SCAN+rVV10's median error falls to 0.10 eV (85%), which still misses. Real steps have kinks, at which descent can be easier."], "members": [{"member": "Mg(0001)", "note": "Its own record lists a doubt, and the adatom is only metastable on the surface.", "r²SCAN+rVV10": 0.385, "PBEsol": 0.455, "RPBE": 0.283}, {"member": "Ti(0001)", "note": "Its own record lists a doubt, and the adatom is only metastable on the surface.", "PBEsol": 1.007, "RPBE": 1.042}, {"member": "Co(0001)", "RPBE": 0.807, "r²SCAN+rVV10": 1.004}, {"member": "fcc Co(111)", "RPBE": 0.818, "r²SCAN+rVV10": 1.074}, {"member": "Ni(111)", "RPBE": 0.669}, {"member": "Cu(111)", "r²SCAN+rVV10": 0.645, "PBEsol": 0.678, "RPBE": 0.512}, {"member": "Zr(0001)", "note": "Its own record lists a doubt, and the adatom is only metastable on the surface.", "PBEsol": 0.644, "r²SCAN+rVV10": 1.005, "RPBE": 0.851}, {"member": "Ru(0001)", "note": "Its own record lists a doubt.", "PBEsol": 0.555, "r²SCAN+rVV10": 0.702, "RPBE": 0.502}, {"member": "Rh(111)", "note": "Its own record lists a doubt.", "PBEsol": 0.563, "r²SCAN+rVV10": 0.614, "RPBE": 0.484}, {"member": "Pd(111)", "note": "Its own record lists a doubt, and the adatom is only metastable on the surface.", "PBEsol": 0.714, "r²SCAN+rVV10": 0.753, "RPBE": 0.619}, {"member": "Ag(111)", "r²SCAN+rVV10": 0.464, "PBEsol": 0.517, "RPBE": 0.352}, {"member": "Hf(0001)", "note": "Its own record lists a doubt, and the adatom is only metastable on the surface.", "PBEsol": 1.042, "r²SCAN+rVV10": 1.092, "RPBE": 0.977}, {"member": "Re(0001)", "note": "Its own record lists a doubt.", "r²SCAN+rVV10": 0.653, "PBEsol": 0.557, "RPBE": 0.476}, {"member": "Os(0001)", "note": "Its own record lists a doubt."}, {"member": "Ir(111)", "note": "Its own record lists a doubt.", "r²SCAN+rVV10": 0.32, "PBEsol": 0.215, "RPBE": 0.194}, {"member": "Pt(111)", "note": "Its own record lists a doubt.", "PBEsol": 0.366, "r²SCAN+rVV10": 0.507}, {"member": "Au(111)", "r²SCAN+rVV10": 0.351, "PBEsol": 0.423, "RPBE": 0.327}]}, {"quantity": "Ehrlich–Schwoebel barrier, by exchange, in eV", "methods_and_checks": ["Plane-wave PAW in the DFT code. Sites and paths were searched on a learned potential that was corrected to each member's first method, and were converged in every semilocal one, while any hybrid's values are single points. The steps lie only four to six rows apart, and wider terraces weren't tried. That, the slab's thinness and its k-mesh can each move a small value by a large part of itself. An Ehrlich–Schwoebel barrier is the descent's saddle less that of the terrace's hop. Against 5 measured barriers along steps, r²SCAN+rVV10's median error is 35% (0.27 eV), and against 10 measured Ehrlich–Schwoebel barriers it is 0.15 eV (120% of their mean size), with 0.68 eV the worst. PBEsol's are 39% and 136%, and RPBE's 30% and 98%. Always guessing the median measured value would err by 18% and 0.05 eV (44%), so both miss our marks. It was noticed afterwards that one measured descent probably counts from a trap at the step's brink. Counted so, r²SCAN+rVV10's median error falls to 0.10 eV (85%), which still misses. Real steps have kinks, at which descent can be easier."], "members": [{"member": "Mg(0001)", "note": "Its own record lists a doubt, and the adatom is only metastable on the surface.", "r²SCAN+rVV10": -0.03, "PBEsol": -0.052, "RPBE": -0.03}, {"member": "Ti(0001)", "note": "Its own record lists a doubt, and the adatom is only metastable on the surface.", "PBEsol": -0.045, "RPBE": 0.013}, {"member": "Co(0001)", "RPBE": 0.303, "r²SCAN+rVV10": 0.228}, {"member": "fcc Co(111)", "RPBE": 0.297, "r²SCAN+rVV10": 0.416}, {"member": "Ni(111)", "RPBE": 0.157}, {"member": "Cu(111)", "r²SCAN+rVV10": 0.124, "PBEsol": 0.049, "RPBE": 0.07}, {"member": "Zr(0001)", "note": "Its own record lists a doubt, and the adatom is only metastable on the surface.", "r²SCAN+rVV10": -0.06}, {"member": "Ru(0001)", "note": "Its own record lists a doubt.", "PBEsol": 0.668, "r²SCAN+rVV10": 0.695, "RPBE": 0.661}, {"member": "Rh(111)", "note": "Its own record lists a doubt.", "PBEsol": 0.267, "r²SCAN+rVV10": 0.239, "RPBE": 0.24}, {"member": "Pd(111)", "note": "Its own record lists a doubt, and the adatom is only metastable on the surface.", "PBEsol": 0.001, "r²SCAN+rVV10": 0.009, "RPBE": -0.021}, {"member": "Ag(111)", "r²SCAN+rVV10": 0.057, "PBEsol": 0.028, "RPBE": 0.011}, {"member": "Hf(0001)", "note": "Its own record lists a doubt, and the adatom is only metastable on the surface.", "PBEsol": -0.139, "r²SCAN+rVV10": 0.304, "RPBE": 0.109}, {"member": "Re(0001)", "note": "Its own record lists a doubt.", "r²SCAN+rVV10": 0.833, "PBEsol": 0.682, "RPBE": 0.757}, {"member": "Ir(111)", "note": "Its own record lists a doubt.", "r²SCAN+rVV10": 0.573, "PBEsol": 0.551, "RPBE": 0.561}, {"member": "Pt(111)", "note": "Its own record lists a doubt.", "r²SCAN+rVV10": 0.233}, {"member": "Au(111)", "r²SCAN+rVV10": -0.076, "PBEsol": -0.083, "RPBE": -0.099}]}, {"quantity": "energy at the step's foot, from the terrace, in eV", "methods_and_checks": ["Plane-wave PAW in the DFT code. Sites and paths were searched on a learned potential that was corrected to each member's first method, and were converged in every semilocal one, while any hybrid's values are single points. The steps lie only four to six rows apart, and wider terraces weren't tried. That, the slab's thinness and its k-mesh can each move a small value by a large part of itself. It is negative where the step's foot binds the adatom more strongly than the terrace does. It wasn't checked against measurements."], "members": [{"member": "Mg(0001)", "note": "Its own record lists a doubt, and the adatom is only metastable on the surface.", "r²SCAN+rVV10": -0.929, "PBEsol": -0.951, "RPBE": -0.816}, {"member": "Ti(0001)", "note": "Its own record lists a doubt, and the adatom is only metastable on the surface.", "PBEsol": -0.763, "RPBE": -0.596}, {"member": "Co(0001)", "RPBE": -0.504, "r²SCAN+rVV10": -0.615}, {"member": "fcc Co(111)", "RPBE": -0.431, "r²SCAN+rVV10": -0.577}, {"member": "Ni(111)", "RPBE": -0.682}, {"member": "Cu(111)", "r²SCAN+rVV10": -0.792, "PBEsol": -0.874, "RPBE": -0.669}, {"member": "Zr(0001)", "note": "Its own record lists a doubt, and the adatom is only metastable on the surface.", "r²SCAN+rVV10": -0.655, "RPBE": -0.615}, {"member": "Ru(0001)", "note": "Its own record lists a doubt.", "PBEsol": -0.65, "r²SCAN+rVV10": -0.65, "RPBE": -0.525}, {"member": "Rh(111)", "note": "Its own record lists a doubt.", "PBEsol": -0.802, "r²SCAN+rVV10": -0.79, "RPBE": -0.651}, {"member": "Pd(111)", "note": "Its own record lists a doubt, and the adatom is only metastable on the surface.", "PBEsol": -0.906, "r²SCAN+rVV10": -0.973, "RPBE": -0.774}, {"member": "Ag(111)", "r²SCAN+rVV10": -0.694, "PBEsol": -0.765, "RPBE": -0.543}, {"member": "Hf(0001)", "note": "Its own record lists a doubt, and the adatom is only metastable on the surface.", "r²SCAN+rVV10": -0.716, "RPBE": -0.694}, {"member": "Re(0001)", "note": "Its own record lists a doubt.", "r²SCAN+rVV10": -0.612, "PBEsol": -0.606, "RPBE": -0.474}, {"member": "Os(0001)", "note": "Its own record lists a doubt.", "r²SCAN+rVV10": -0.621}, {"member": "Ir(111)", "note": "Its own record lists a doubt.", "r²SCAN+rVV10": -0.843, "RPBE": -0.645}, {"member": "Pt(111)", "note": "Its own record lists a doubt.", "PBEsol": -0.784, "r²SCAN+rVV10": -0.797, "RPBE": -0.602}, {"member": "Au(111)", "r²SCAN+rVV10": -0.889, "PBEsol": -0.885, "RPBE": -0.704}]}, {"quantity": "adsorption energy at the step's foot, in eV", "methods_and_checks": ["Plane-wave PAW in the DFT code. Sites and paths were searched on a learned potential that was corrected to each member's first method, and were converged in every semilocal one, while any hybrid's values are single points. The steps lie only four to six rows apart, and wider terraces weren't tried. That, the slab's thinness and its k-mesh can each move a small value by a large part of itself. An adsorption energy is from the clean slab and the free atom, and is negative where the atom binds. Against 26 measured adsorption energies of metal atoms, nearly all on metals, r²SCAN+rVV10's median error is 26% (0.53 eV; always guessing the measured median gives 15%), and it binds too strongly in 21. That misses our mark of 10%."], "members": [{"member": "Mg(0001)", "note": "Its own record lists a doubt, and the adatom is only metastable on the surface.", "r²SCAN+rVV10": -3.034, "PBEsol": -3.376, "RPBE": -2.603}, {"member": "Ti(0001)", "note": "Its own record lists a doubt, and the adatom is only metastable on the surface.", "PBEsol": -5.948, "r²SCAN+rVV10": -4.574, "RPBE": -4.381}, {"member": "Co(0001)", "RPBE": -3.994, "r²SCAN+rVV10": -4.735}, {"member": "fcc Co(111)", "RPBE": -3.986, "r²SCAN+rVV10": -4.902}, {"member": "Ni(111)", "RPBE": -4.079, "r²SCAN+rVV10": -4.729}, {"member": "Cu(111)", "r²SCAN+rVV10": -3.832, "PBEsol": -4.17, "RPBE": -3.039}, {"member": "Zn(0001)", "note": "Its own record lists a doubt, and the adatom is only metastable on the surface.", "r²SCAN+rVV10": -3.46, "PBEsol": -3.909, "RPBE": -2.898}, {"member": "Zr(0001)", "note": "Its own record lists a doubt, and the adatom is only metastable on the surface.", "PBEsol": -5.509, "r²SCAN+rVV10": -4.397, "RPBE": -4.138}, {"member": "Ru(0001)", "note": "Its own record lists a doubt.", "PBEsol": -5.417, "r²SCAN+rVV10": -4.916, "RPBE": -4.165}, {"member": "Rh(111)", "note": "Its own record lists a doubt.", "PBEsol": -5.484, "r²SCAN+rVV10": -5.075, "RPBE": -4.218}, {"member": "Pd(111)", "note": "Its own record lists a doubt, and the adatom is only metastable on the surface.", "PBEsol": -5.429, "r²SCAN+rVV10": -5.07, "RPBE": -4.179}, {"member": "Ag(111)", "r²SCAN+rVV10": -3.184, "PBEsol": -3.512, "RPBE": -2.42}, {"member": "Hf(0001)", "note": "Its own record lists a doubt, and the adatom is only metastable on the surface.", "PBEsol": -5.614, "r²SCAN+rVV10": -4.609, "RPBE": -4.228}, {"member": "Re(0001)", "note": "Its own record lists a doubt.", "r²SCAN+rVV10": -4.84, "PBEsol": -5.412, "RPBE": -4.175}, {"member": "Os(0001)", "note": "Its own record lists a doubt.", "r²SCAN+rVV10": -5.153, "PBEsol": -5.615, "RPBE": -4.375}, {"member": "Ir(111)", "note": "Its own record lists a doubt.", "r²SCAN+rVV10": -5.408, "PBEsol": -5.755, "RPBE": -4.492}, {"member": "Pt(111)", "note": "Its own record lists a doubt.", "PBEsol": -5.606, "r²SCAN+rVV10": -5.364, "RPBE": -4.365}, {"member": "Au(111)", "r²SCAN+rVV10": -3.995, "PBEsol": -4.269, "RPBE": -3.112}], "agreement": {"margin": 0.02, "all methods": {"on_each_member's_sign": {"agree": 18, "disagree": 0}, "on_each_pair's_order": {"agree": 115, "disagree": 28, "too_close_to_tell": 10}}, "RPBE against r²SCAN+rVV10": {"on_each_member's_sign": {"agree": 18, "disagree": 0}, "on_each_pair's_order": {"agree": 122, "disagree": 20, "too_close_to_tell": 11}, "mean_difference": 0.691, "mean_absolute_difference_as_percent_of_the_mean_size": 15.3, "mean_absolute_difference_in_changes_between_members_as_percent_of_their_mean_size": 32.7}, "PBEsol against r²SCAN+rVV10": {"on_each_member's_sign": {"agree": 15, "disagree": 0}, "on_each_pair's_order": {"agree": 82, "disagree": 16, "too_close_to_tell": 7}, "mean_difference": -0.541, "mean_absolute_difference_as_percent_of_the_mean_size": 12.1, "mean_absolute_difference_in_changes_between_members_as_percent_of_their_mean_size": 37.9}}}]}